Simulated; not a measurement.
{"material": "amorphous SiO₂/largely crystalline HfO₂ with an oxide layer of 75% Yb and 25% Ba", "family": "dipole layers between amorphous silica and largely crystalline hafnia", "design": {"dopant": "Ba", "codopant": "Yb", "share": 75}, "added_cations_1e14_per_cm2": {"Ba": 1.81, "Yb": 5.44}, "method": "Learned potentials made this structure. NEP89 quenched the two films, and PET-MAD relaxed them, and then, with every mass set to 25 u, melted the middle of the stack at 5000 K, held it at 3200 K for 4.5 ps, cooled it to 1400 K in 9 ps and then to 100 K, and relaxed it. r²SCAN in VASP at 420 eV (PAW, Γ point, dipole correction) then relaxed it for up to 12 steps, towards 0.12 eV/Å. Atoms tagged 0 stayed where the potentials put them, and those tagged 2 moved as one body. A threshold shift is the vacuum step of a blank, which is the same stack with a layer of HfO₂, less this stack's. The learned potential is poor for open 4f shells, so it melted Lu in place of Yb, and only the DFT relaxation tells the two apart. There Yb is trivalent, with its 4f electrons held in the core, so their levels are left out of the gap. Our DFT code has no PAW file of Eu, Gd or Yb with 4f in the core, so VASP calculated these cells. The undoped ones are our DFT code's.", "check_against_measurements": "This method missed its check: for six elements, differences between mean shifts were 0.32 V off, where 0.25 was allowed and predicting no change gives 0.44. That supports a large change's direction, and not its size. The other quantities are unchecked. No measured shift was compared for Ba. No measured shift was compared for Yb.", "limits": "There is no silicon channel, gate metal or fixed charge, and the layer was put at the interface by hand. The potentials have no explicit long-range electrostatics. PET-MAD's energies favour large dipoles more than r²SCAN's do, so it probably exaggerates differences between layers. The slab's free faces can set its gap. The melt's height is fixed by an assumed volume for each oxide, which the added thickness mostly repeats.", "note": "This is one small glass. Its step scatters from glass to glass by 0.6 to 1.2 V, depending on the layer, so only the mean of many is a prediction. A state's shares are of its weight inside VASP's PAW spheres, and another division would give other shares.", "zero_of_the_shifts": "The blank only adds HfO₂ to HfO₂, which should shift nothing, yet its vacuum step lies 0.26 ± 0.05 V from that of the stack with no layer, for an unknown cause. So the zero of these shifts is unsure by about that much, and those from the blank were mostly more negative than the measured ones.", "threshold_shift_of_all_cells_V": {"mean": -0.688, "standard_error": 0.084, "cells": 128, "mean_from_the_stack_with_no_layer": -0.423}, "r2SCAN": {"vacuum_step_hafnia_less_silica_eV": 0.049, "slab_gap_eV": 4.004, "highest_filled_state_shares": {"Si": 0.0, "O": 0.95, "Hf": 0.04, "Ba": 0.0, "Yb": 0.01}, "lowest_empty_state_shares": {"Si": 0.31, "O": 0.53, "Hf": 0.02, "Ba": 0.0, "Yb": 0.14}, "threshold_shift_V": -1.01, "largest_force_left_eV_per_angstrom": 0.164, "dopants": {"Ba": {"effective_coordination_number": 5.6, "oxygen_bond_angstrom": 2.717, "share_of_its_oxygens_on_Si": 0.5, "share_of_its_oxygens_on_Hf": 0.75}, "Yb": {"effective_coordination_number": 4.81, "oxygen_bond_angstrom": 2.189, "share_of_its_oxygens_on_Si": 0.5, "share_of_its_oxygens_on_Hf": 0.64}}, "Si_O_Si_bridges": 37, "oxygens_on_one_Si": 21, "O_O_bonds": 0}, "structure_from_the_learned_potentials": {"cell_angstrom": [10.5, 10.5, 29.0], "elements": "Si O Si O O Si Si O Si O O O O Si O Si O O O O Si O Si O O Si Si Si O O O O Si O O Si O O O Si O O O Si O Si O O O O O O O Si Si O O O O O O O Si Si Si O Si O O Si O O Hf Hf Hf Hf Hf O O O Hf Hf O Hf Hf O O O O O O Hf O O O O O O Hf Hf O Hf O O O O O O Hf O O O Hf O Hf O Hf Hf O O O O O Hf O Hf O O O O O Hf Hf O Hf Hf O O O O O O O O O O Ba O O Yb O O O Yb O Ba O Yb O Yb Yb Yb O", "tags": "1111001010010000000001011110000101010010101000101011001100011111111100112221222221112211211212121111121211121212221211212212121212211221211121221111111111111111111", "positions_angstrom": [[7.371, 4.825, 9.026], [3.903, 4.18, 10.99], [10.158, 1.512, 13.905], [6.12, 7.476, 14.18], [0.617, 8.298, 5.651], [5.634, 7.336, 8.331], [5.422, 3.832, 11.358], [6.863, 6.361, 8.781], [7.649, 0.074, 16.876], [8.092, 10.269, 7.727], [0.619, 5.64, 5.786], [4.816, 7.889, 9.639], [3.835, 1.949, 5.16], [0.667, 4.243, 6.616], [4.625, 6.351, 7.505], [8.202, 0.136, 6.132], [4.425, 3.103, 7.402], [7.179, 9.641, 5.32], [0.771, 4.534, 8.215], [8.822, 2.155, 8.361], [4.677, 1.736, 8.24], [3.389, 5.717, 13.277], [8.435, 2.931, 6.994], [2.342, 8.949, 9.676], [9.19, 2.643, 11.12], [2.78, 7.224, 13.229], [4.184, 1.293, 11.06], [1.352, 7.004, 6.246], [7.817, 1.752, 6.01], [5.42, 7.312, 5.159], [9.778, 3.491, 6.294], [0.274, 0.468, 10.239], [3.579, 0.453, 5.803], [2.161, 6.298, 10.242], [2.006, 3.444, 6.184], [3.847, 8.774, 10.589], [9.753, 10.49, 5.652], [1.272, 7.04, 7.88], [3.498, 8.193, 12.045], [5.799, 8.831, 5.725], [4.529, 10.224, 10.73], [2.869, 7.014, 5.698], [2.939, 1.327, 12.049], [7.788, 0.97, 8.775], [6.238, 1.427, 8.564], [0.658, 9.84, 6.148], [8.825, 4.867, 9.773], [2.009, 0.063, 5.594], [9.053, 5.517, 15.772], [0.725, 9.852, 7.757], [8.168, 0.459, 10.266], [0.71, 0.418, 14.686], [3.978, 0.544, 7.381], [3.627, 3.347, 6.006], [0.06, 6.058, 15.939], [0.831, 3.974, 10.866], [5.976, 8.555, 7.318], [4.214, 4.76, 5.407], [7.401, 4.099, 7.517], [0.111, 7.626, 15.589], [1.211, 7.021, 12.936], [3.741, 1.891, 9.565], [9.708, 4.182, 10.983], [1.404, 7.372, 9.424], [9.443, 1.069, 11.095], [9.652, 5.071, 12.332], [0.75, 9.718, 9.368], [6.015, 4.568, 12.635], [4.566, 9.791, 5.242], [4.319, 6.324, 5.902], [3.926, 0.088, 14.629], [0.082, 8.286, 9.826], [6.885, 4.4, 22.309], [9.473, 2.647, 23.408], [4.222, 9.649, 23.4], [3.186, 7.08, 16.824], [9.475, 9.646, 23.405], [8.326, 0.9, 23.833], [5.476, 6.148, 21.825], [2.755, 6.149, 22.02], [1.639, 4.4, 22.312], [4.458, 6.202, 19.886], [0.926, 5.845, 17.324], [7.451, 2.574, 19.275], [9.472, 6.145, 23.407], [5.516, 4.402, 23.784], [1.495, 7.977, 20.227], [1.083, 4.386, 20.098], [0.266, 7.902, 23.774], [7.4, 9.756, 18.289], [8.992, 10.063, 16.229], [1.639, 7.9, 22.304], [4.19, 0.268, 19.124], [8.325, 4.4, 23.836], [0.207, 3.129, 17.119], [0.266, 4.395, 23.782], [2.32, 8.879, 17.432], [4.137, 8.289, 19.821], [0.83, 6.23, 19.446], [8.445, 3.587, 16.183], [3.911, 4.358, 20.316], [6.888, 7.894, 22.306], [7.647, 1.721, 17.237], [2.752, 2.652, 22.024], [5.45, 2.152, 11.564], [2.82, 2.749, 15.155], [3.628, 5.243, 16.13], [0.228, 2.642, 21.826], [3.853, 2.477, 19.814], [8.007, 6.146, 22.014], [6.648, 4.039, 15.535], [5.473, 2.658, 21.824], [6.889, 0.9, 22.306], [2.752, 9.65, 22.012], [5.738, 9.558, 19.647], [5.515, 0.901, 23.773], [2.47, 1.235, 13.97], [2.404, 9.61, 19.324], [8.326, 7.892, 23.833], [9.467, 6.825, 19.099], [8.001, 2.651, 22.019], [3.076, 7.903, 23.831], [6.967, 7.892, 20.205], [4.223, 2.651, 23.41], [4.878, 8.025, 16.783], [1.636, 0.899, 22.306], [6.848, 0.731, 20.26], [3.075, 0.898, 23.832], [5.854, 6.069, 18.545], [0.224, 9.651, 21.82], [5.516, 7.9, 23.777], [5.111, 8.925, 15.077], [1.983, 3.917, 16.564], [3.075, 4.403, 23.841], [4.224, 6.15, 23.41], [7.676, 5.951, 19.272], [5.475, 9.645, 21.817], [2.734, 2.862, 18.166], [6.386, 10.301, 15.884], [7.146, 4.347, 20.312], [0.231, 6.145, 21.827], [9.211, 1.554, 19.596], [0.266, 0.894, 23.78], [7.998, 9.647, 22.024], [5.522, 2.615, 18.789], [2.858, 6.294, 18.673], [5.079, 2.119, 16.332], [3.201, 7.882, 14.701], [9.051, 2.242, 14.769], [5.346, 5.447, 14.399], [0.8, 2.523, 13.334], [0.961, 5.036, 15.014], [0.386, 10.034, 18.612], [9.133, 9.964, 19.803], [6.334, 4.058, 9.986], [8.993, 7.273, 13.382], [1.994, 1.059, 20.172], [0.576, 2.486, 19.21], [9.562, 0.578, 12.637], [1.354, 4.76, 12.909], [0.453, 9.547, 16.456], [2.382, 4.282, 9.574], [8.228, 4.198, 18.149]]}, "structure_after_r2SCAN": {"cell_angstrom": [10.5, 10.5, 29.0], "elements": "Si O Si O O Si Si O Si O O O O Si O Si O O O O Si O Si O O Si Si Si O O O O Si O O Si O O O Si O O O Si O Si O O O O O O O Si Si O O O O O O O Si Si Si O Si O O Si O O Hf Hf Hf Hf Hf O O O Hf Hf O Hf Hf O O O O O O Hf O O O O O O Hf Hf O Hf O O O O O O Hf O O O Hf O Hf O Hf Hf O O O O O Hf O Hf O O O O O Hf Hf O Hf Hf O O O O O O O O O O Ba O O Yb O O O Yb O Ba O Yb O Yb Yb Yb O", "tags": "1111001010010000000001011110000101010010101000101011001100011111111100112221222221112211211212121111121211121212221211212212121212211221211121221111111111111111111", "positions_angstrom": [[7.33, 4.813, 9.024], [3.822, 4.13, 11.055], [10.141, 1.554, 13.835], [6.078, 7.541, 14.1], [0.617, 8.298, 5.651], [5.634, 7.336, 8.331], [5.378, 3.848, 11.347], [6.863, 6.361, 8.781], [7.63, 0.169, 16.649], [8.092, 10.269, 7.727], [0.619, 5.64, 5.786], [4.817, 7.901, 9.622], [3.835, 1.949, 5.16], [0.667, 4.243, 6.616], [4.625, 6.351, 7.505], [8.202, 0.136, 6.132], [4.425, 3.103, 7.402], [7.179, 9.641, 5.32], [0.771, 4.534, 8.215], [8.822, 2.155, 8.361], [4.677, 1.736, 8.24], [3.385, 5.813, 13.174], [8.435, 2.931, 6.994], [2.336, 8.933, 9.659], [9.15, 2.619, 11.094], [2.759, 7.308, 13.154], [4.166, 1.315, 11.03], [1.352, 7.004, 6.246], [7.817, 1.752, 6.01], [5.42, 7.312, 5.159], [9.778, 3.491, 6.294], [0.257, 0.45, 10.217], [3.579, 0.453, 5.803], [2.168, 6.238, 10.213], [2.006, 3.444, 6.184], [3.852, 8.818, 10.543], [9.753, 10.49, 5.652], [1.272, 7.04, 7.88], [3.514, 8.284, 12.007], [5.799, 8.831, 5.725], [4.545, 10.268, 10.628], [2.869, 7.014, 5.698], [2.887, 1.292, 11.962], [7.788, 0.97, 8.775], [6.238, 1.427, 8.564], [0.658, 9.84, 6.148], [8.772, 4.824, 9.766], [2.009, 0.063, 5.594], [9.033, 5.557, 15.562], [0.725, 9.852, 7.757], [8.156, 0.428, 10.256], [0.72, 0.52, 14.641], [3.978, 0.544, 7.381], [3.627, 3.347, 6.006], [0.035, 6.123, 15.752], [0.794, 3.935, 10.802], [5.976, 8.555, 7.318], [4.214, 4.76, 5.407], [7.401, 4.099, 7.517], [0.021, 7.691, 15.4], [1.208, 7.108, 12.8], [3.725, 1.931, 9.539], [9.68, 4.156, 10.967], [1.4, 7.333, 9.434], [9.43, 1.05, 11.083], [9.658, 5.086, 12.279], [0.741, 9.692, 9.365], [6.014, 4.643, 12.561], [4.566, 9.791, 5.242], [4.319, 6.324, 5.902], [3.855, 0.162, 14.532], [0.081, 8.255, 9.819], [6.842, 4.493, 22.041], [9.429, 2.74, 23.14], [4.178, 9.742, 23.133], [3.211, 7.201, 16.707], [9.431, 9.739, 23.137], [8.282, 0.993, 23.565], [5.432, 6.24, 21.557], [2.711, 6.242, 21.752], [1.595, 4.493, 22.044], [4.411, 6.287, 19.677], [0.894, 5.918, 17.136], [7.421, 2.667, 19.076], [9.428, 6.238, 23.139], [5.473, 4.495, 23.516], [1.432, 8.069, 19.98], [1.041, 4.465, 19.849], [0.222, 7.994, 23.506], [7.372, 9.828, 18.042], [8.976, 10.166, 15.998], [1.595, 7.993, 22.036], [4.16, 0.321, 18.821], [8.281, 4.493, 23.568], [0.219, 3.214, 16.907], [0.222, 4.488, 23.514], [2.266, 8.934, 17.257], [4.086, 8.372, 19.618], [0.779, 6.314, 19.232], [8.398, 3.66, 16.003], [3.864, 4.449, 20.106], [6.844, 7.987, 22.038], [7.61, 1.804, 17.045], [2.708, 2.744, 21.756], [5.426, 2.169, 11.56], [2.847, 2.905, 14.957], [3.625, 5.37, 15.98], [0.184, 2.735, 21.558], [3.827, 2.585, 19.612], [7.963, 6.238, 21.746], [6.609, 4.104, 15.385], [5.429, 2.75, 21.557], [6.845, 0.992, 22.038], [2.708, 9.743, 21.745], [5.69, 9.64, 19.378], [5.471, 0.994, 23.505], [2.437, 1.34, 13.882], [2.381, 9.701, 19.123], [8.282, 7.985, 23.565], [9.418, 6.885, 18.831], [7.957, 2.744, 21.751], [3.032, 7.996, 23.563], [6.917, 7.974, 19.947], [4.179, 2.744, 23.142], [4.858, 8.235, 16.686], [1.592, 0.992, 22.038], [6.799, 0.808, 20.0], [3.032, 0.991, 23.564], [5.781, 6.147, 18.309], [0.18, 9.744, 21.552], [5.472, 7.993, 23.509], [5.082, 9.036, 14.945], [1.981, 4.038, 16.397], [3.031, 4.496, 23.573], [4.18, 6.243, 23.142], [7.616, 6.042, 19.007], [5.431, 9.738, 21.55], [2.731, 2.958, 17.957], [6.377, 10.411, 15.637], [7.098, 4.456, 20.06], [0.187, 6.238, 21.559], [9.171, 1.641, 19.37], [0.222, 0.987, 23.512], [7.954, 9.74, 21.756], [5.497, 2.701, 18.613], [2.804, 6.372, 18.495], [5.036, 2.168, 16.196], [3.178, 7.96, 14.623], [8.995, 2.307, 14.616], [5.278, 5.522, 14.326], [0.766, 2.559, 13.221], [0.965, 5.124, 14.838], [0.356, 10.163, 18.412], [9.091, 10.057, 19.575], [6.223, 4.065, 9.924], [8.816, 7.287, 13.302], [1.99, 1.15, 19.938], [0.546, 2.539, 18.971], [9.559, 0.552, 12.612], [1.381, 4.842, 12.779], [0.41, 9.581, 16.296], [2.37, 4.191, 9.563], [8.206, 4.27, 17.944]]}, "run_times": ["melt and quench of 2 cells with the learned potential PET-MAD, 64 runs (163 atoms): 3,443 to 9,035 s each on 4 vCPUs (AMD EPYC, Intel Xeon).", "r²SCAN relaxation in VASP, 128 runs (163 atoms): 1,469 to 5,126 s each on 16 vCPUs (AMD EPYC, Intel Xeon).", "HSE06 single point in VASP, 4 runs (163 atoms): 1,320 to 2,649 s each on 16 vCPUs (AMD EPYC, Intel Xeon)."]}